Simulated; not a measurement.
{"formula": "BaAu4In6", "space_group": "P-6m2", "property": "orbital make-up of the electronic states", "method": {"name": "r²SCAN, with Löwdin's projections of the states", "program": "our DFT code", "known_error": "In our tests on 61 crystals, our DFT code and VASP agreed within 0.05 eV on a centre and 1 point on a share nine times in ten, but another choice of orbitals often changes a share by 10 to 60% of itself, and typically moves a centre by 0.1 eV, or by 0.3 for an early metal's d and 0.7 for a metal's p."}, "notes": ["Our DFT code projects the states on free atoms' orbitals, made orthogonal by Löwdin's method, and our own script averages over energy, so counts and shares are approximate.", "A shell's centre is the mean energy of the middle 80% of its filled states, over all its element's atoms, and its marks are the means around their 10% and 90% points. Its count includes its share of the bonds, so a formally empty shell has one too.", "Energies are from the Fermi level, and states are counted down to −12 eV, or −17 for Ba 5p, In 5s and In 5p. A shell may have gaps between its marks, so its centre is a mean and needn't be a level. Weight in a distant band can pull a mark far out, and the centre too.", "Densities of states are of both spins, and are converged to about 5%, except beside narrow peaks and in dips. Those at the Fermi level are averaged over about 0.1 eV, so beside a steep edge they take in its tail.", "The rest of the states lies in shells that aren't named, such as most elements' outer s, or in no orbital, as between the atoms. Most metals' empty p shells aren't projected on, so their neighbours' counts and shares take in part of that weight.", "The empty d shell of Ba is projected on for the shares, and not for the counts.", "The d shell of Ba is wide enough to take in part of the neighbours' states, so its weight at the Fermi level can be too high.", "These states are calculated without spin–orbit coupling, which would split Au 5d, Ba 5p and In 5p."], "values": {"filled_shells": {"Ba 5p": {"electrons_per_atom": 5.9, "centre_eV": -14.1, "lower_mark_eV": -14.2, "upper_mark_eV": -13.7}, "Au 5d": {"electrons_per_atom": 9.6, "centre_eV": -5.02, "lower_mark_eV": -6.1, "upper_mark_eV": -3.9}, "In 5s": {"electrons_per_atom": 1.3, "centre_eV": -5.41, "lower_mark_eV": -8.9, "upper_mark_eV": -1.2}, "In 5p": {"electrons_per_atom": 2.1, "centre_eV": -3.65, "lower_mark_eV": -7.9, "upper_mark_eV": -0.6}}, "states_at_the_fermi_level_per_eV_per_atom": 0.34, "mean_states_per_eV_per_atom_in_ranges_from_the_fermi_level": {"−1.5 to 0 eV": 0.35, "−0.3 to 0 eV": 0.34, "0 to 0.3 eV": 0.32, "0 to 1.5 eV": 0.32}, "shares_at_the_fermi_level_percent": {"In 5p": 52, "In 5s": 17, "Ba 5d": 9, "Au 5d": 8, "the rest": 13}, "states_at_the_fermi_level_per_eV_per_atom_of_its_element": {"Ba 5d": 0.35, "Au 5d": 0.076, "In 5s": 0.11, "In 5p": 0.32}}, "structure": {"cell": {"a": 8.138, "c": 4.509}, "sites": [["Ba", "1a", 0, 0, 0], ["Au", "1c", "1/3", "2/3", 0], ["Au", "3k", 0.7989, 0.2011, 0.5], ["In", "3j", 0.536, 0.464, 0], ["In", "3k", 0.1996, 0.8004, 0.5]], "relaxed_in": "r²SCAN", "starting_structure": "a calculated one from the Alexandria database"}, "ground_state": {"method": "r²SCAN", "program": "our DFT code", "energy_above_hull_meV_per_atom": 20, "magnetic_order": "none"}, "notes_on_the_results": {"notes": ["Within 1.5 eV of the Fermi level the density of states, per eV and atom and averaged over about 0.1 eV, is highest (0.44) at the upper end of that range. Within 1.5 eV of the Fermi level it is lowest (0.25) at +0.80 eV."]}, "run_times": {"this_property": ["Our DFT code, r²SCAN single point with density of states, 2 runs (11 atoms, 200 k-points, 1,500-point k-mesh for the density of states): 32 to 34 s each on 16 vCPUs (AMD EPYC).", "Of these, the runs added for the analysis of the shells (methods run: r²SCAN) used 8.5 vCPU-minutes.", "Of these, the runs added for the analysis of the Fermi level (methods run: r²SCAN) used 9.1 vCPU-minutes.", "A calculation may also rest on runs that weren't added for it."]}}